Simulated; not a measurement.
{"formula": "ScHfPdPt", "space_group": "F-43m", "property": "relaxed structure and formation energy", "method": {"name": "r²SCAN", "program": "dft", "known_error": "On alloys and other crystals with few anions or none in our tests, it missed measured formation enthalpies by 0.05 eV per atom and volumes by 1.5% on average. Its competing phases and elements may have used any of our builds. Put on one zero, their energies agreed within 0.13 meV per atom in nine of ten, but about one magnetic run in fifty ended in another state."}, "notes": ["A learned potential took the relaxation's first steps, and DFT finished it. No distortion of lower symmetry was looked for, except any that an order of spins or orbitals brings, so the crystal may be unstable against one.", "The values with spin–orbit coupling rest on a further run, with no atom moved. All the others leave it out.", "The hull is built from a list of measured and predicted phases of these elements, in the same method. Most of those were relaxed by a learned potential and then loosely by DFT, which in a few left the potential's cell as it was.", "In our tests the cohesive energies of 22 transition metals missed by 0.4 eV per atom on average, and a compound carries its elements' errors in proportion.", "The states at the Fermi level are averaged over about 0.1 eV.", "The formation energy is relative to hcp Sc (ferromagnetic in r²SCAN, unlike the real metal; the moments lower that metal by about 40 meV per Sc atom), hcp Hf, fcc Pd (ferromagnetic in r²SCAN, unlike the real metal; the moments lower that metal by about 10 meV per Pd atom) and fcc Pt.", "Our list of phases has no other structure of this formula, so none was compared."], "values": {"formation_energy_eV_per_atom": -0.98, "energy_above_hull_meV_per_atom": 85, "cohesive_energy_eV_per_atom": 6.02, "band_gap_eV": 0.0, "states_at_fermi_level_per_eV_per_atom": 0.76, "unenhanced_sommerfeld_coefficient_mJ_per_K2_per_mol_of_atoms": 1.79, "density_g_per_cm3": 12.14, "volume_Å3_per_atom": 17.96, "magnetic_order": "none", "formation_energy_with_spin_orbit_eV_per_atom": -0.977, "band_gap_with_spin_orbit_eV": 0.0, "states_at_fermi_level_with_spin_orbit_per_eV_per_atom": 0.73, "dimensions_of_bonding": 3, "is_polar": false, "nearest_neighbours_Å": {"Hf–Pd": 2.86, "Sc–Pd": 2.86, "Sc–Pt": 2.86}, "neighbours": {"Sc": "4 Pd at 2.86 Å, 4 Pt at 2.86 Å and 6 Hf at 3.30 Å", "Hf": "4 Pd at 2.86 Å, 4 Pt at 2.86 Å and 6 Sc at 3.30 Å", "Pd": "4 Sc at 2.86 Å, 4 Hf at 2.86 Å and 6 Pt at 3.30 Å", "Pt": "4 Sc at 2.86 Å, 4 Hf at 2.86 Å and 6 Pd at 3.30 Å"}, "lowest_mixture_of_other_formulas": [{"formula": "HfPt", "space_group": "Cmcm", "share_of_atoms": 0.5, "formation_energy_eV_per_atom": -1.221, "structure_is_from": "the Materials Project"}, {"formula": "ScPd", "space_group": "Pm-3m", "share_of_atoms": 0.5, "formation_energy_eV_per_atom": -0.908, "structure_is_from": "the Materials Project"}], "energy_above_that_mixture_meV_per_atom": 85}, "structure": {"cell": {"a": 6.599}, "sites": [["Sc", "4a", 0, 0, 0], ["Hf", "4b", 0.5, 0.5, 0.5], ["Pd", "4c", 0.25, 0.25, 0.25], ["Pt", "4d", 0.75, 0.75, 0.75]], "relaxed_in": "r²SCAN", "before_relaxation": {"source": "a calculated one from the Alexandria database", "space_group": "F-43m", "cell": {"a": 6.621}, "sites": [["Sc", "4a", 0, 0, 0], ["Hf", "4b", 0.5, 0.5, 0.5], ["Pd", "4c", 0.25, 0.25, 0.25], ["Pt", "4d", 0.75, 0.75, 0.75]]}}, "notes_on_the_results": {"notes": ["No lower state came from starting with parallel or opposed spins."]}, "run_times": {"relaxation_and_ground_state": ["The learned potential PET-MAD, first guess at the structure, which DFT may not use (4 atoms): 10 s on 4 vCPUs (AMD EPYC).", "r²SCAN single point, 8 runs: from 5 s (4 atoms, 8×8×8 k-mesh, light settings) to 24 s (8 atoms, 256 k-points, spin-polarised, light settings) on 4 vCPUs, summing to 92 s.", "r²SCAN relaxation, 2 runs (4 atoms, 4 steps): 8 s (8×8×8 k-mesh) and 17 s (14×14×14 k-mesh) on 4 vCPUs (AMD EPYC).", "r²SCAN single point with band energies (4 atoms, 9×9×9 k-mesh, bands at 108 k-points): 11 s on 4 vCPUs (Intel Xeon).", "r²SCAN single point with density of states (4 atoms, 2,000 k-points): 11 s on 4 vCPUs (Intel Xeon).", "r²SCAN+SOC single point with density of states (4 atoms, 2,000 k-points): 12 s on 16 vCPUs (AMD EPYC).", "Together these used 13 vCPU-minutes."]}}